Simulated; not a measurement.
{"formula": "ZnRhF6", "space_group": "R-3", "property": "surface energy and band edges", "of": {"face": "(1 0 -1 1)", "terminations": ["Zn, with F at 0.47 Å beneath it as cut", "F, with F at 0.60 Å, F at 1.18 Å and Rh at 1.59 Å beneath it as cut"]}, "method": {"name": "r²SCAN on a slab", "program": "dft"}, "notes": ["The cut breaks 12.6 Zn–F (2.02 Å) bonds per nm², for the two new faces together.", "The slab's two sides differ, so its energy and stress are their means, and any pair of numbers is in the order of the terminations.", "The slab is bare and stoichiometric. A learned potential (PET-OMat) chose its cut and starting positions, from which r²SCAN relaxed it, with its middle held.", "The remaining notes are on the crystal's structure and ground state.", "r²SCAN can choose the wrong magnetic order, or give one to a crystal that really has none."], "caution": "Some of these results are doubtful; see the notes after them.", "values": {"mean_surface_energy_J_per_m2": null, "ionisation_energy_eV": null, "electron_affinity_eV": null}, "structure": {"cell": {"a": 4.978, "c": 13.664}, "sites": [["Zn", "3a", 0, 0, 0], ["Rh", "3b", 0, 0, 0.5], ["F", "18f", 0.0118, 0.3628, 0.2486]], "relaxed_in": "r²SCAN", "starting_structure": "a calculated one from the Materials Project", "slab": {"atoms": 24, "thickness_A": 12.3, "surface_cell": {"a": 4.98, "b": 5.39, "gamma": 117.5}}}, "ground_state": {"method": "r²SCAN", "program": "dft", "energy_above_hull_meV_per_atom": 0, "magnetic_order": "ferromagnetic", "kind_of_order_is_decided_in_this_method": false}, "notes_on_the_results": {"notes": ["More than 3.5 Å below the face, neighbouring atoms move 1.0 Å against each other as the slab relaxes, so it may no longer be a piece of this crystal. So its figures are unreliable, and none is given as a value.", "The remaining notes are on the crystal's structure and ground state.", "The magnetic order is undecided, since the lowest states are too close to rank with confidence.", "The gap depends on the order: in r²SCAN and on the same k-points, another state, with opposed spins and no net moment, has a gap that is 0.06 eV wider.", "Without a U, the gap in r²SCAN of a compound with moments on an open d shell can be several times too narrow.", "The ground state leaves out spin–orbit coupling, which is strong on Rh, and can change or remove the moments, and with them the order and any gap."], "on_the_method": {"known_error": "None applies, since it gives no value."}}, "run_times": {"this_property": ["The learned potential PET-OMat, first guess at the structure, which DFT may not use (8 atoms): 10 s on 4 vCPUs (Intel Xeon).", "The learned potential PET-OMat, screening and relaxations of candidate slabs, 3 runs (at most 96 atoms): from 91 s (1 face) to 8.9 min (14 faces) on 16 vCPUs, summing to 13 min.", "r²SCAN relaxation in a fixed cell, 14 runs (spin-polarised, cell with vacuum): from 24 s (24 atoms, 25 k-points, 7 steps) to 6.3 min (80 atoms, 40 k-points, 5 steps) on 16 vCPUs, summing to 32 min.", "r²SCAN single point, 22 runs (spin-polarised): from 13 s (24 atoms, 25 k-points, cell with vacuum) to 11 min (80 atoms, 77 k-points, cell with vacuum) on 16 vCPUs (AMD EPYC), summing to 66 min.", "r²SCAN single point, 2 runs (8 atoms, spin-polarised): 18 s (288 k-points) and 21 s (324 k-points) on 4 vCPUs (AMD EPYC).", "r²SCAN single point with band energies, 3 runs (spin-polarised, cell with vacuum): from 3.7 min (40 atoms, 121 k-points, bands at 38 k-points) to 10 min (80 atoms, 77 k-points, bands at 29 k-points) on 16 vCPUs, summing to 24 min.", "r²SCAN single point with band energies, 2 runs (8 atoms, bands at 1 k-point, spin-polarised): 8 s (81 k-points) and 10 s (6×6×6 k-mesh) on 4 vCPUs (AMD EPYC).", "HSE06 single point with band energies (8 atoms, 81 k-points, bands at 2 k-points, spin-polarised): 33 s on 16 vCPUs (AMD EPYC).", "HSE06 single point, 3 runs (spin-polarised, cell with vacuum): from 37 min (24 atoms, 20 k-points) to 3.2 h (48 atoms, 12 k-points) on 16 vCPUs (AMD EPYC), summing to 5.3 h.", "HSE06 single point, unfinished (48 atoms, 15 k-points, spin-polarised, cell with vacuum): 5.6 h on 16 vCPUs (AMD EPYC).", "Together these used 211 vCPU-hours.", "These runs were for 5 cuts of its faces together."]}}